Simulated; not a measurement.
{"formula": "C11H8IN3O2", "space_group": "P-1", "property": "Bader charges", "method": {"name": "r²SCAN+rVV10, with Bader's analysis of the density", "program": "our DFT code", "known_error": "In our tests on over 100 crystals, our DFT code's and VASP's mean charges of an element differed by 0.01 e in the median, and by about 0.3 e at most, in perchlorates, where our DFT code's match a calculation with all the electrons."}, "notes": ["Sites are numbered by element in the order of the structure's list, and are given only where an element's atoms differ by 0.05 e or more.", "A Bader charge is not an oxidation state: in a salt it's usually smaller, and in an alloy it also counts how the atoms share the space.", "Our own script averages the atoms' charges, and gives any maximum of the density on a bond between two like atoms of a non-metal or metalloid to those atoms.", "The values leave out spin–orbit coupling.", "The remaining notes are on the crystal's structure and ground state.", "In a crystal of molecules, the gap in r²SCAN+rVV10 was typically 35 to 45% narrower than by G₀W₀ in our tests."], "values": {"mean_charges_e": {"C": 0.31, "H": 0.23, "O": -1.24, "N": -0.99, "I": 0.21}, "charges_of_unlike_sites_e": {"C1": -0.01, "C2": -0.25, "C3": 0.52, "C4": 0.08, "C5": 0.0, "C6": 0.01, "C7": -0.01, "C8": 0.47, "C9": 0.92, "C10": -0.01, "C11": 1.68, "H1": 0.11, "H2": 0.14, "H3": 0.09, "H4": 0.16, "H5": 0.09, "H6": 0.64, "H7": 0.1, "H8": 0.52, "N1": -0.78, "N2": -0.88, "N3": -1.29}, "mean_basin_volumes_Å3": {"C": 10.1, "H": 5.2, "O": 16.8, "N": 16.4, "I": 44.7}}, "structure": {"cell": {"a": 6.695, "b": 7.887, "c": 10.979, "alpha": 83.86, "beta": 78.02, "gamma": 85.41}, "sites": [["C", "2i", 0.0058, 0.0263, 0.2808], ["C", "2i", 0.0226, 0.626, 0.1311], ["C", "2i", 0.0267, 0.7744, 0.0486], ["C", "2i", 0.0941, 0.1901, 0.5512], ["C", "2i", 0.1097, 0.7468, 0.439], ["C", "2i", 0.1464, 0.0502, 0.6307], ["C", "2i", 0.2095, 0.9658, 0.2716], ["C", "2i", 0.2254, 0.5756, 0.132], ["C", "2i", 0.2515, 0.2674, 0.4597], ["C", "2i", 0.2609, 0.8254, 0.3504], ["C", "2i", 0.3669, 0.0548, 0.1759], ["H", "2i", 0.0311, 0.8651, 0.7814], ["H", "2i", 0.0991, 0.1493, 0.9803], ["H", "2i", 0.1483, 0.6388, 0.5012], ["H", "2i", 0.2943, 0.4689, 0.1816], ["H", "2i", 0.3045, 0.003, 0.6231], ["H", "2i", 0.3477, 0.9374, 0.8959], ["H", "2i", 0.4189, 0.7773, 0.3415], ["H", "2i", 0.4909, 0.6985, 0.0254], ["O", "2i", 0.3211, 0.1787, 0.1074], ["O", "2i", 0.4448, 0.0098, 0.8282], ["N", "2i", 0.2193, 0.8126, 0.0018], ["N", "2i", 0.3367, 0.6912, 0.0537], ["N", "2i", 0.3819, 0.3278, 0.3856], ["I", "2i", 0.233, 0.4933, 0.7688]], "relaxed_in": "r²SCAN+rVV10", "starting_structure": "a measured one from the Crystallography Open Database"}, "ground_state": {"method": "r²SCAN+rVV10", "program": "our DFT code", "energy_above_hull_meV_per_atom": 301, "magnetic_order": "none"}, "run_times": {"this_property": ["Our DFT code, r²SCAN+rVV10 single point with Bader charges (50 atoms, 72 k-points): 36 s on 16 vCPUs (AMD EPYC)."]}}